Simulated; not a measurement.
{"material": "Ni₂In₃ on GaN(10-10)", "family": "contacts to nitride semiconductors", "design": {"semiconductor": "GaN", "face": "(10-10)", "contact": "Ni2In3"}, "name": "Ni₂In₃ on GaN(10-10)", "semiconductor": "GaN", "semiconductor_face": "(10-10)", "contact": "Ni2In3", "contact_structure": "relaxed from COD 1538148", "contact_space_group": "P-3m1", "spin": "none, so any magnetic order is left out", "terminating_element": null, "segregated_element": null, "method": "Periodic cells of alternating semiconductor and contact, each with two interfaces and its own orientation of the contact, which takes the strain. The learned potential PET-MAD chose each cell's endings and arrangement. Our DFT code then relaxed all but the semiconductor's middle in r²SCAN (PAW, 480 eV). A barrier joins r²SCAN's Fermi level to the bulk's HSE06 band edges through the electrostatic potential in that middle, with spin–orbit coupling in the valence edge. It and the interface energy are means of the cell's two interfaces. The interface energy is against the bulk semiconductor and the strained contact, whose strain energy is the learned potential's, at the chemical potentials given, which are in the middle of any range that is left free, and against the pure element for any added atoms. That with no reservoir has each cell at the potentials that favour it least, of those that the two crystals allow. A relaxation has settled once its forces are under 0.12 eV/Å and the next step promises under 0.03 eV, or once they are under 0.35 eV/Å and two steps have gained under 0.03 eV.", "check_against_measurements": {"summary": "This method failed its comparison with measurements on such contacts. Against published electron barriers of 13 contacts on GaN and AlN, it was 1.16 eV off (root mean square), though studies of n-type and p-type layers differ by more than that among themselves. Within one study, the difference between two contacts was 1.00 eV off, which is worse than the 0.42 eV of predicting none. AlGaN₂, BN, most compounds and interface energies are unchecked. That comparison came before the search was made to favour stoichiometric faces, and a rerun of most of its cases was still worse than predicting none. The calculated gaps of GaN and AlN are 3.15 and 5.61 eV, against a measured 3.43 (Liu et al., MRS Proceedings) and 6.02 (Physical Review B 82, 075208, 2010). So these values are this method's, and aren't known to be a real contact's.", "properties": {}}, "notes": ["with one cell, the barrier is that of the arrangement found, and another search could give a different one", "every interface is clean and at 0 K; the search lets the outer 3 to 4 Å of each crystal mix, which for a reactive metal can take up most or all of the contact, as that may be only 11 Å thick", "the search is short and can miss the lowest arrangement, and the barriers have no image lowering or band bending", "the k-mesh is shifted to leave out the zone's centre, so states at a band's very edge aren't sampled; a negative barrier means that the Fermi level lies in the band, and its size is rough", "VASP supplied the band edges' small steps from the k-mesh to the true extrema, and the spin–orbit shift", "in choosing the cells, any more or less N than a stoichiometric face has was priced at whichever end of the semiconductor's range of chemical potentials favours it least"], "electron_barrier_eV": 1.12, "hole_barrier_eV": 2.03, "hse06_band_gap_eV": 3.15, "interface_energy_J_per_m2": 1.73, "interface_energy_with_no_reservoir_J_per_m2": 1.82, "values_are": "means over the cells", "cells_without_a_result": 0, "barrier_standard_error_eV": 0.27, "barrier_standard_error_is": "from the 0.27 eV by which such a contact's cells usually scatter", "chemical_potentials_against_the_elements_eV": {"Ga": -0.65, "N": -0.65, "Ni": -0.28, "In": -0.19}, "cells": [{"contact_face": "(10-10)", "contact_strains_percent": [-1.7, -3.1], "area_angstrom2": 66.2, "formula": "Ga64In31N64Ni18", "electron_barrier_eV": 1.12, "hole_barrier_eV": 2.03, "interface_energy_J_per_m2": 1.73, "k_mesh": [6, 2, 1], "largest_force_eV_per_angstrom": 0.084, "relaxation_settled": true, "thickest_mixed_layer_angstrom": 0.0, "contact_atoms": 49, "contact_atoms_over_3.6_angstrom_from_the_semiconductors": 32, "structure_from_the_learned_potential": {"lattice_angstrom": [[0.0, 5.194, 0.0], [-12.754, 0.0, 0.0], [5.119, 1.649, 36.046]], "species": ["In", "Ni", "In", "Ni", "Ni", "In", "In", "In", "In", "Ni", "Ni", "In", "In", "In", "In", "Ga", "Ga", "N", "Ga", "N", "N", "N", "Ga", "N", "N", "Ga", "N", "Ga", "Ga", "N", "Ga", "Ga", "Ga", "N", "Ga", "N", "Ga", "N", "N", "N", "N", "N", "N", "Ga", "Ga", "Ga", "Ga", "Ga", "N", "Ga", "N", "Ga", "N", "Ga", "N", "Ga", "N", "Ga", "N", "Ga", "N", "Ga", "N", "Ga", "N", "Ga", "N", "Ga", "N", "Ga", "N", "Ga", "N", "Ga", "N", "Ga", "N", "Ga", "N", "Ga", "N", "Ga", "N", "Ga", "N", "Ga", "N", "Ga", "N", "Ga", "N", "Ga", "N", "Ga", "N", "Ga", "N", "Ga", "N", "Ga", "N", "Ga", "N", "Ga", "N", "Ga", "N", "Ga", "N", "Ga", "N", "Ga", "Ga", "Ga", "Ga", "N", "N", "N", "N", "N", "Ga", "N", "N", "N", "Ga", "Ga", "Ga", "Ga", "N", "Ga", "Ga", "Ga", "N", "N", "N", "N", "N", "N", "Ga", "Ga", "N", "Ga", "Ga", "In", "In", "Ni", "In", "Ni", "In", "In", "In", "Ni", "Ni", "In", "In", "In", "In", "In", "In", "Ni", "Ni", "Ni", "Ni", "Ni", "Ni", "In", "In", "In", "In", "In", "In", "In", "In", "In", "Ni", "Ni", "Ni"], "cartesian_positions_angstrom": [[-4.459, 1.582, -14.992], [-0.259, 4.239, -14.949], [-8.783, 1.578, -14.915], [-4.514, 4.207, -14.885], [-8.676, 4.22, -14.841], [-0.189, 1.602, -14.792], [-10.899, 4.569, -13.523], [-2.451, 4.867, -13.512], [-6.449, 5.126, -13.383], [-8.759, 0.413, -12.534], [-0.282, 0.314, -12.393], [-4.666, 2.839, -12.347], [-8.166, 2.898, -12.224], [-1.504, 2.522, -12.072], [-11.098, 2.053, -11.977], [-8.054, 5.232, -10.224], [-1.492, 5.176, -10.19], [-4.767, 3.266, -10.15], [-11.22, 5.091, -10.087], [-7.992, 3.278, -10.059], [-11.161, 3.178, -10.047], [-1.558, 3.242, -10.016], [-4.787, 5.146, -9.945], [-3.154, 0.646, -9.285], [-6.407, 0.664, -9.276], [-6.394, 2.618, -9.252], [-9.613, 0.631, -9.194], [-3.169, 2.602, -9.213], [-9.561, 2.586, -9.152], [-12.749, 0.625, -9.119], [-12.741, 2.569, -9.117], [-6.399, 5.193, -7.372], [-3.17, 5.186, -7.364], [-6.37, 3.237, -7.396], [-9.576, 5.182, -7.345], [-3.195, 3.231, -7.374], [-12.751, 5.173, -7.297], [-9.565, 3.23, -7.327], [-12.749, 3.226, -7.301], [-4.785, 0.636, -6.482], [-7.971, 0.643, -6.454], [-1.607, 0.639, -6.434], [-11.154, 0.634, -6.415], [-4.788, 2.599, -6.45], [-7.961, 2.602, -6.438], [-1.603, 2.595, -6.422], [-11.151, 2.586, -6.404], [-4.783, 0.002, -4.608], [-4.784, 3.236, -4.616], [-1.597, -0.001, -4.585], [-1.599, 3.239, -4.596], [-11.157, -0.005, -4.58], [-11.158, 3.238, -4.583], [-7.971, 0.002, -4.597], [-7.966, 3.239, -4.606], [-6.377, 2.599, -3.682], [-6.377, 0.642, -3.682], [-3.188, 2.599, -3.682], [-3.188, 0.642, -3.682], [0.0, 2.599, -3.682], [0.0, 0.642, -3.682], [-9.565, 2.599, -3.682], [-9.565, 0.642, -3.682], [-3.188, 0.002, -1.841], [-3.188, 3.239, -1.841], [0.0, 0.002, -1.841], [0.0, 3.239, -1.841], [-9.565, 0.002, -1.841], [-9.565, 3.239, -1.841], [-6.377, 0.002, -1.841], [-6.377, 3.239, -1.841], [-4.783, 2.599, -0.92], [-4.783, 0.642, -0.92], [-1.594, 2.599, -0.92], [-1.594, 0.642, -0.92], [-11.16, 2.599, -0.92], [-11.16, 0.642, -0.92], [-7.971, 2.599, -0.92], [-7.971, 0.642, -0.92], [-1.594, 0.002, 0.92], [-1.594, 3.239, 0.92], [-11.16, 0.002, 0.92], [-11.16, 3.239, 0.92], [-7.971, 0.002, 0.92], [-7.971, 3.239, 0.92], [-4.783, 0.002, 0.92], [-4.783, 3.239, 0.92], [-3.188, 2.599, 1.841], [-3.188, 0.642, 1.841], [0.0, 2.599, 1.841], [0.0, 0.642, 1.841], [-9.565, 2.599, 1.841], [-9.565, 0.642, 1.841], [-6.377, 2.599, 1.841], [-6.377, 0.642, 1.841], [0.0, 0.002, 3.682], [0.0, 3.239, 3.682], [-9.565, 0.002, 3.682], [-9.565, 3.239, 3.682], [-6.377, 0.002, 3.682], [-6.377, 3.239, 3.682], [-3.188, 0.002, 3.682], [-3.188, 3.239, 3.682], [-1.593, 2.6, 4.602], [-1.596, 0.642, 4.61], [-11.163, 2.598, 4.59], [-11.163, 0.643, 4.596], [-7.966, 2.597, 4.582], [-7.969, 0.646, 4.579], [-4.783, 2.601, 4.602], [-4.781, 0.643, 4.608], [-7.961, 5.194, 6.395], [-11.172, 5.197, 6.424], [-4.776, 5.203, 6.442], [-1.598, 5.202, 6.447], [-7.956, 3.242, 6.425], [-11.171, 3.24, 6.439], [-1.593, 3.243, 6.461], [-4.784, 3.244, 6.463], [-9.552, 0.646, 7.287], [-9.558, 2.592, 7.3], [-6.387, 0.644, 7.335], [-0.004, 0.638, 7.37], [-3.189, 0.647, 7.384], [-3.187, 2.602, 7.362], [-6.384, 2.597, 7.364], [0.002, 2.594, 7.368], [-9.532, 5.195, 9.098], [-9.555, 3.251, 9.128], [-6.412, 5.206, 9.161], [-12.738, 5.199, 9.215], [-3.201, 5.223, 9.235], [-3.186, 3.264, 9.232], [-12.74, 3.241, 9.254], [-6.403, 3.25, 9.254], [-11.112, 0.632, 10.004], [-4.83, 0.68, 10.056], [-7.982, 0.634, 10.086], [-8.034, 2.56, 10.097], [-11.11, 2.566, 10.106], [-1.586, 0.68, 10.118], [-4.787, 2.607, 10.128], [-1.593, 2.606, 10.127], [-10.411, 5.081, 11.967], [-5.421, 5.21, 12.055], [-7.961, 0.891, 12.06], [-1.524, 5.186, 12.191], [-9.961, 2.502, 12.255], [-3.582, 3.128, 12.934], [-7.741, 3.484, 13.046], [-12.286, 3.224, 13.187], [-12.153, 0.71, 13.662], [-3.591, 0.65, 13.694], [-5.852, 1.536, 14.572], [-9.871, 1.502, 14.623], [-1.511, 1.531, 14.794], [-7.857, 4.729, 15.897], [-12.122, 4.68, 15.941], [-3.614, 4.621, 15.927], [-7.84, 2.146, 16.055], [-12.083, 2.087, 16.021], [-3.683, 2.035, 16.028], [-9.955, 0.656, 17.164], [-1.497, 0.598, 17.299], [-5.761, 0.644, 17.168], [-9.998, 3.233, 17.331], [-1.484, 3.194, 17.402], [-5.735, 3.221, 17.332], [-12.094, 1.308, 18.557], [-3.631, 1.344, 18.584], [-7.868, 1.404, 18.573], [-9.937, 4.742, 19.83], [-1.521, 4.751, 19.895], [-5.762, 4.75, 19.8], [-9.989, 2.117, 19.947], [-1.475, 2.108, 19.955], [-5.75, 2.124, 19.922]]}, "structure_relaxed_in_r2scan": {"lattice_angstrom": [[0.0, 5.194, 0.0], [-12.754, 0.0, 0.0], [5.056, 1.735, 35.949]], "species": ["In", "Ni", "In", "Ni", "Ni", "In", "In", "In", "In", "Ni", "Ni", "In", "In", "In", "In", "Ga", "Ga", "N", "Ga", "N", "N", "N", "Ga", "N", "N", "Ga", "N", "Ga", "Ga", "N", "Ga", "Ga", "Ga", "N", "Ga", "N", "Ga", "N", "N", "N", "N", "N", "N", "Ga", "Ga", "Ga", "Ga", "Ga", "N", "Ga", "N", "Ga", "N", "Ga", "N", "Ga", "N", "Ga", "N", "Ga", "N", "Ga", "N", "Ga", "N", "Ga", "N", "Ga", "N", "Ga", "N", "Ga", "N", "Ga", "N", "Ga", "N", "Ga", "N", "Ga", "N", "Ga", "N", "Ga", "N", "Ga", "N", "Ga", "N", "Ga", "N", "Ga", "N", "Ga", "N", "Ga", "N", "Ga", "N", "Ga", "N", "Ga", "N", "Ga", "N", "Ga", "N", "Ga", "N", "Ga", "N", "Ga", "Ga", "Ga", "Ga", "N", "N", "N", "N", "N", "Ga", "N", "N", "N", "Ga", "Ga", "Ga", "Ga", "N", "Ga", "Ga", "Ga", "N", "N", "N", "N", "N", "N", "Ga", "Ga", "N", "Ga", "Ga", "In", "In", "Ni", "In", "Ni", "In", "In", "In", "Ni", "Ni", "In", "In", "In", "In", "In", "In", "Ni", "Ni", "Ni", "Ni", "Ni", "Ni", "In", "In", "In", "In", "In", "In", "In", "In", "In", "Ni", "Ni", "Ni"], "cartesian_positions_angstrom": [[-4.38, 1.527, -15.041], [-0.182, 4.172, -14.907], [-8.693, 1.533, -14.927], [-4.471, 4.135, -14.858], [-8.578, 4.169, -14.749], [-0.14, 1.547, -14.748], [-10.832, 4.544, -13.481], [-2.405, 4.804, -13.508], [-6.327, 5.114, -13.326], [-8.678, 0.419, -12.544], [-0.244, 0.296, -12.356], [-4.683, 2.639, -12.284], [-8.124, 2.891, -12.225], [-1.59, 2.43, -12.055], [-11.067, 2.032, -11.976], [-8.047, 5.275, -10.218], [-1.508, 5.181, -10.192], [-4.777, 3.31, -10.128], [-11.234, 5.112, -10.104], [-8.006, 3.323, -10.061], [-11.177, 3.194, -10.053], [-1.569, 3.249, -10.02], [-4.798, 5.206, -10.019], [-3.164, 0.668, -9.27], [-6.411, 0.701, -9.256], [-6.401, 2.658, -9.249], [-9.623, 0.652, -9.199], [-3.186, 2.63, -9.206], [-9.572, 2.609, -9.166], [-12.762, 0.628, -9.114], [-12.752, 2.573, -9.129], [-6.399, 5.213, -7.383], [-3.181, 5.202, -7.377], [-6.38, 3.259, -7.383], [-9.58, 5.195, -7.359], [-3.197, 3.248, -7.359], [-12.759, 5.178, -7.303], [-9.571, 3.244, -7.327], [-12.755, 3.231, -7.3], [-4.789, 0.651, -6.474], [-7.976, 0.653, -6.453], [-1.615, 0.644, -6.43], [-11.158, 0.639, -6.415], [-4.795, 2.612, -6.451], [-7.968, 2.611, -6.443], [-1.607, 2.599, -6.425], [-11.156, 2.591, -6.411], [-4.784, 0.006, -4.613], [-4.784, 3.241, -4.608], [-1.599, -0.0, -4.59], [-1.598, 3.241, -4.592], [-11.157, -0.003, -4.585], [-11.158, 3.24, -4.582], [-7.972, 0.005, -4.604], [-7.968, 3.242, -4.602], [-6.377, 2.599, -3.682], [-6.377, 0.642, -3.682], [-3.188, 2.599, -3.682], [-3.188, 0.642, -3.682], [0.0, 2.599, -3.682], [0.0, 0.642, -3.682], [-9.565, 2.599, -3.682], [-9.565, 0.642, -3.682], [-3.188, 0.002, -1.841], [-3.188, 3.239, -1.841], [0.0, 0.002, -1.841], [0.0, 3.239, -1.841], [-9.565, 0.002, -1.841], [-9.565, 3.239, -1.841], [-6.377, 0.002, -1.841], [-6.377, 3.239, -1.841], [-4.783, 2.599, -0.92], [-4.783, 0.642, -0.92], [-1.594, 2.599, -0.92], [-1.594, 0.642, -0.92], [-11.16, 2.599, -0.92], [-11.16, 0.642, -0.92], [-7.971, 2.599, -0.92], [-7.971, 0.642, -0.92], [-1.594, 0.002, 0.92], [-1.594, 3.239, 0.92], [-11.16, 0.002, 0.92], [-11.16, 3.239, 0.92], [-7.971, 0.002, 0.92], [-7.971, 3.239, 0.92], [-4.783, 0.002, 0.92], [-4.783, 3.239, 0.92], [-3.188, 2.599, 1.841], [-3.188, 0.642, 1.841], [0.0, 2.599, 1.841], [0.0, 0.642, 1.841], [-9.565, 2.599, 1.841], [-9.565, 0.642, 1.841], [-6.377, 2.599, 1.841], [-6.377, 0.642, 1.841], [0.0, 0.002, 3.682], [0.0, 3.239, 3.682], [-9.565, 0.002, 3.682], [-9.565, 3.239, 3.682], [-6.377, 0.002, 3.682], [-6.377, 3.239, 3.682], [-3.188, 0.002, 3.682], [-3.188, 3.239, 3.682], [-1.594, 2.6, 4.608], [-1.596, 0.642, 4.61], [-11.164, 2.598, 4.596], [-11.163, 0.643, 4.594], [-7.967, 2.597, 4.589], [-7.968, 0.646, 4.577], [-4.783, 2.6, 4.609], [-4.781, 0.642, 4.607], [-7.96, 5.192, 6.399], [-11.175, 5.196, 6.429], [-4.774, 5.202, 6.449], [-1.603, 5.202, 6.455], [-7.957, 3.24, 6.429], [-11.175, 3.24, 6.441], [-1.597, 3.242, 6.46], [-4.785, 3.243, 6.463], [-9.552, 0.645, 7.284], [-9.563, 2.59, 7.311], [-6.386, 0.645, 7.332], [-0.006, 0.642, 7.367], [-3.191, 0.649, 7.391], [-3.19, 2.604, 7.381], [-6.381, 2.597, 7.378], [-0.005, 2.596, 7.381], [-9.534, 5.194, 9.101], [-9.561, 3.247, 9.137], [-6.409, 5.204, 9.164], [-12.747, 5.203, 9.22], [-3.205, 5.225, 9.255], [-3.193, 3.267, 9.232], [-12.753, 3.245, 9.251], [-6.402, 3.246, 9.256], [-11.11, 0.63, 9.996], [-4.839, 0.674, 10.077], [-7.982, 0.636, 10.067], [-8.033, 2.555, 10.106], [-11.132, 2.567, 10.121], [-1.585, 0.685, 10.134], [-4.786, 2.608, 10.176], [-1.604, 2.622, 10.178], [-10.418, 5.064, 11.955], [-5.444, 5.121, 12.052], [-7.986, 0.874, 12.044], [-1.512, 5.11, 12.184], [-9.959, 2.492, 12.223], [-3.546, 3.082, 12.86], [-7.75, 3.454, 13.046], [-12.24, 3.208, 13.213], [-12.154, 0.68, 13.653], [-3.591, 0.616, 13.656], [-5.835, 1.523, 14.535], [-9.843, 1.469, 14.576], [-1.514, 1.502, 14.748], [-7.842, 4.733, 15.875], [-12.107, 4.692, 15.942], [-3.618, 4.633, 15.915], [-7.826, 2.152, 15.997], [-12.074, 2.101, 15.931], [-3.668, 2.052, 15.969], [-9.951, 0.664, 17.098], [-1.499, 0.618, 17.22], [-5.751, 0.647, 17.115], [-9.98, 3.237, 17.27], [-1.48, 3.208, 17.35], [-5.723, 3.224, 17.297], [-12.087, 1.338, 18.493], [-3.633, 1.354, 18.542], [-7.849, 1.437, 18.524], [-9.921, 4.779, 19.758], [-1.511, 4.791, 19.827], [-5.761, 4.769, 19.759], [-9.967, 2.151, 19.874], [-1.478, 2.14, 19.878], [-5.74, 2.139, 19.915]]}}], "notes_on_the_results": {"notes": ["the search could add or remove atoms at the chemical potentials given, as if from a reservoir, and the interface energy includes what that gained; had the two crystals been their only source, with pure elements left over, the same cells would give 1.82 J/m², or less if those elements reacted in turn"]}, "run_times": ["structure search with the learned potential PET-MAD (177 atoms): 708 s on 16 vCPUs (Intel Xeon).", "r²SCAN relaxation in our DFT code (177 atoms): 393 s on 16 vCPUs (AMD EPYC).", "r²SCAN single point in our DFT code (177 atoms): 1,073 s on 16 vCPUs (AMD EPYC)."]}